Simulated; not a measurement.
{"formula": "Bi2CoTiO6", "space_group": "R3", "property": "magnetic ordering temperature, exchange couplings and magnons", "method": {"name": "r²SCAN+U (U = 2.3 eV on Co and 1.4 eV on Ti) fit to collinear orders' energies, with a classical Monte Carlo", "program": "The DFT code and UppASD 6.0.2", "known_error": "On oxides and fluorides with a U it was mostly too low, and came within a quarter of the measured ordering temperature for 7 of 9 in our first test but only 1 of 11 in a second, where it gave 0.1 to 2 times the measured one, and it was far too high for a ferromagnetic iodide."}, "notes": ["The couplings are from the energies of collinear orders, with the relaxed crystal held. 12 runs were made, in cells of up to 40 atoms. The k-meshes have 16 to 36 points.", "The magnons are from linear spin-wave theory without anisotropy.", "The Curie–Weiss temperature is much rougher than an ordering temperature, and can have the wrong sign where couplings compete.", "A coupling's neighbours are the number of such pairs that an atom of its first site has, on average.", "With the same couplings, quantum spins S would have mean-field and Curie–Weiss temperatures (S + 1)/S times as large as these classical ones.", "With a U the couplings and magnons may still be too strong. Classical spins order too low, which can hide that in the temperature.", "The values leave out spin–orbit coupling.", "The remaining notes are on the crystal's structure and ground state.", "In our tests on oxides, the gap in r²SCAN with a U missed measured ones by 0.5 eV on average, and was about as often too wide as too narrow.", "With spin–orbit coupling a gap in r²SCAN+U is usually too narrow, so it needn't be nearer the real one than the gap without.", "r²SCAN+U can choose the wrong magnetic order, or give one to a crystal that really has none."], "structure": {"cell": {"a": 5.615, "c": 13.967}, "sites": [["Bi", "3a", 0, 0, 0], ["Bi", "3a", 0, 0, 0.4952], ["Co", "3a", 0, 0, 0.7211], ["Ti", "3a", 0, 0, 0.2188], ["O", "9b", 0.1006, 0.7342, 0.7835], ["O", "9b", 0.1029, 0.337, 0.2808]], "relaxed_in": "r²SCAN+U (U = 2.3 eV on Co and 1.4 eV on Ti)", "starting_structure": "a calculated one from the Alexandria database"}, "values": {"neel_temperature_K": 4.4, "mean_field_temperature_K": 5.3, "curie_weiss_temperature_K": 0.42, "model_keeps_the_order": true, "magnon_bandwidth_meV": 1.2, "fastest_magnon_speed_km_per_s": 0.43, "slowest_magnon_speed_km_per_s": 0.3, "mean_spins_with_what_they_induce_μB": {"Co": 3.0}, "chief_couplings": [{"pair": "Co–Co", "distance_Å": 5.61, "neighbours": 6, "spins": "parallel", "J_meV": 0.12}, {"pair": "Co–Co", "distance_Å": 5.67, "neighbours": 6, "spins": "opposed", "J_meV": 0.05}, {"pair": "Co–Co", "distance_Å": 7.98, "neighbours": 6, "spins": "opposed", "J_meV": -0.15}]}, "ground_state": {"method": "r²SCAN+U", "program": "dft", "energy_above_hull_meV_per_atom": 22, "magnetic_order": "antiferromagnetic"}, "notes_on_the_results": {"notes": ["They are fitted to E = −Σ J e·e over pairs of unit vectors, so a positive J favours parallel spins. There are 3 couplings, out to 8.0 Å, which take in those of longer bonds. The fit misses the energies by 0.01 meV per spin, where those energies span 1.3 meV per spin.", "All of one atom's couplings add up to: Co +1.37 meV. In such a sum each counts as positive where it favours this order. In the model, parallel spins lie 0.63 meV per spin above this order, with the structure held.", "In the model this order is stable against every small turn, so no spiral, canting or other order lies lower."]}, "run_times": {"this_property": ["r²SCAN+U single point, 2 runs (20 atoms, 32 k-points, spin-polarised): 18 s each on 4 vCPUs (AMD EPYC).", "r²SCAN+U single point, 10 runs (spin-polarised): from 16 s (20 atoms, 32 k-points) to 52 s (40 atoms, 3×3×3 k-mesh) on 16 vCPUs, summing to 4.6 min.", "UppASD, classical Heisenberg Monte Carlo temperature scan with the model's ground state and spin waves (2 spins and 18 couplings per cell, supercells of some thousands of spins): 27 s on 16 vCPUs (AMD EPYC).", "Together these used 83 vCPU-minutes."]}}